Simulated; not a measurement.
{"material": "amorphous Si₆₅Ge₃₅ oxide", "family": "silicate glasses and oxynitrides", "design": {"base": "Si", "second": "Ge", "second_percent": 35, "third": null, "third_percent": 0, "fourth": null, "fourth_percent": 0, "nitrogen": 0}, "nominal_atomic_percent": {"Ge": 11.67, "O": 66.67, "Si": 21.67}, "method": "One cell of this glass, which learned potentials quenched from the melt and DFT then relaxed. One cell's values scatter about the glass's. Springs kept the hot anions from pairing. So fast a quench leaves more disorder than a real glass has, and the composition may really crystallise or unmix. VASP then calculated the cells in r²SCAN+rVV10 at one k-point, without spin. A learned potential proposes how the ions follow a strain or a field, and directions in which it slides are pinned. That can leave one cell's modulus a fifth too high. The moduli are Voigt's averages, an upper bound. Neighbours are counted within 1.32 times the cation's usual distance to its three nearest anions, and their means are over the cations. The mean bond length averages each kind of bond's median. The formation energy is from the elements' crystals and molecules, with no correction. The electrons' responses are plain r²SCAN's. The spectrum is of independent electrons on a finer mesh, with the empty bands raised by HSE06's shift. Tauc's line is fitted where α is 30,000 to 200,000 per cm, and no gap is given where it ends well below the cells' lowest transitions. The index is at 633 nm, from ε∞ in a finite field, with that spectrum's dispersion.", "check_against_measurements": {"summary": "Against measurements on dense films and bulk glasses of oxides and oxynitrides, this method's mean error, and its root-mean-square error in a change, were: density 1% low and 5% (45 cases); Young's modulus 18% low and 21% (29 cases); index 1% high and 3% (34 cases); dielectric constant κ 3% low and 37% (76 cases); Tauc gap 13% low and 23% (31 cases, and 1 with no value). Over amorphous materials of all sorts, they were 1% high and 2% for 50 bond lengths, and 1% high and 13% for 53 coordination numbers. No formation energy or thermal conductivity was compared.", "properties": {"density": {"bar": "met", "least_change_taken_as_resolved": "12%"}, "Young's modulus": {"bar": "missed, with an error in a change of 21% (23% among films), against a bar of 11% and 64% for predicting no change", "least_change_taken_as_resolved": "26%"}, "refractive index": {"bar": "missed, with an error in a change of 4.1% among films, against a bar of 3.5% and 19% for predicting no change", "least_change_taken_as_resolved": "7%"}, "dielectric constant κ": {"bar": "missed, with an error in a change of 37% (45% among films), against a bar of 15% and 90% for predicting no change", "least_change_taken_as_resolved": "57%"}, "Tauc gap": {"bar": "missed, with an error in a change of 23%, against a bar of 9% and 39% for predicting no change", "least_change_taken_as_resolved": "26%"}, "mean bond length": {"bar": "missed, with an error in a change of 2.7% among films, against a bar of 2% and 22% for predicting no change", "least_change_taken_as_resolved": "4%"}, "mean coordination number": {"bar": "missed, with an error in a change of 13% (15% among films), against a bar of 10% and 69% for predicting no change", "least_change_taken_as_resolved": "17%"}}}, "atoms_in_the_cell": {"Ge": 12, "O": 68, "Si": 22}, "density_g_per_cm3": 2.785, "youngs_modulus_gpa": 67.127, "mean_coordination": 4.0, "mean_bond_length_angstrom": 1.668, "formation_energy_ev_per_atom": -2.515, "bulk_modulus_gpa": 36.429, "shear_modulus_gpa": 28.136, "failures": [], "structure_from_the_learned_potential": {"cubic_cell_side_angstrom": 11.585, "positions_angstrom": {"Ge": [[4.454, 1.805, 0.424], [1.082, 7.935, 2.218], [4.644, 2.586, 4.707], [11.351, 10.163, 3.748], [7.708, 1.332, 4.501], [1.178, 0.459, 0.481], [6.7, 6.952, 1.7], [11.167, 5.235, 1.275], [7.944, 11.412, 11.415], [8.605, 4.689, 2.743], [3.789, 11.411, 7.352], [7.312, 2.416, 1.336]], "O": [[1.159, 7.607, 8.478], [3.066, 2.841, 0.512], [2.657, 9.253, 5.829], [4.452, 8.692, 0.141], [11.09, 8.876, 10.115], [0.435, 1.739, 5.534], [2.44, 0.302, 10.85], [6.112, 6.291, 0.197], [3.685, 10.457, 3.479], [4.768, 10.008, 6.933], [8.307, 6.794, 10.462], [0.122, 9.407, 2.226], [7.433, 11.218, 4.39], [4.388, 0.253, 1.252], [9.205, 1.674, 5.41], [11.483, 10.953, 0.142], [5.37, 4.202, 4.744], [1.625, 3.677, 10.017], [8.71, 4.552, 9.167], [3.969, 3.348, 8.818], [6.339, 5.613, 9.163], [8.666, 9.516, 5.969], [1.319, 10.732, 4.286], [2.438, 10.98, 8.408], [6.168, 1.806, 5.25], [9.243, 10.825, 10.405], [3.069, 2.991, 5.422], [8.986, 9.322, 3.301], [3.645, 7.688, 7.776], [6.552, 2.963, 8.869], [10.271, 5.267, 11.35], [4.926, 1.061, 7.86], [1.716, 2.735, 7.575], [7.203, 4.425, 6.866], [6.812, 6.324, 5.186], [1.94, 0.367, 2.052], [7.948, 1.852, 2.854], [4.008, 1.564, 3.423], [0.549, 2.061, 0.248], [8.281, 10.979, 1.484], [8.189, 6.368, 2.451], [11.454, 6.707, 2.171], [10.638, 11.235, 6.47], [11.022, 9.019, 5.042], [10.469, 6.517, 9.027], [3.106, 6.898, 10.175], [2.417, 5.314, 8.138], [8.025, 4.176, 4.324], [1.121, 4.533, 0.903], [6.685, 8.79, 4.353], [4.421, 10.292, 9.737], [6.503, 10.549, 11.05], [5.608, 2.724, 1.344], [9.692, 8.978, 0.668], [2.162, 8.214, 3.555], [4.626, 7.7, 5.392], [7.918, 4.033, 1.27], [5.015, 1.506, 10.411], [5.473, 6.924, 2.948], [10.507, 0.106, 3.877], [2.806, 0.599, 6.132], [10.55, 8.779, 7.618], [7.185, 8.601, 1.396], [2.139, 7.539, 0.911], [6.164, 8.188, 9.866], [2.173, 9.32, 10.594], [10.306, 4.369, 2.542], [7.79, 1.553, 11.473]], "Si": [[10.246, 9.649, 6.326], [10.407, 9.912, 11.122], [2.568, 6.843, 8.633], [5.117, 2.224, 8.972], [11.211, 7.937, 8.811], [10.639, 0.854, 5.35], [5.454, 9.425, 10.639], [6.695, 6.719, 10.305], [7.956, 9.724, 4.541], [3.489, 0.247, 2.619], [2.492, 9.644, 4.276], [6.829, 4.722, 5.314], [1.955, 1.997, 6.139], [2.998, 8.088, 11.274], [8.552, 9.4, 1.732], [2.844, 10.621, 9.923], [5.886, 7.413, 4.454], [9.462, 5.741, 10.024], [3.969, 8.631, 6.522], [1.599, 3.285, 11.58], [7.218, 4.394, 8.495], [2.422, 3.765, 8.614]]}}, "structure_relaxed_by_dft": {"cubic_cell_side_angstrom": 11.54, "positions_angstrom": {"Ge": [[4.454, 1.753, 0.465], [1.045, 7.917, 2.232], [4.606, 2.6, 4.662], [11.287, 10.156, 3.739], [7.689, 1.367, 4.468], [1.172, 0.451, 0.491], [6.659, 6.935, 1.674], [11.132, 5.203, 1.271], [7.933, 11.386, 11.313], [8.57, 4.689, 2.717], [3.785, 11.357, 7.311], [7.335, 2.406, 1.318]], "O": [[1.176, 7.588, 8.409], [3.079, 2.808, 0.576], [2.612, 9.2, 5.876], [4.454, 8.663, 0.138], [11.071, 8.807, 10.08], [0.425, 1.752, 5.535], [2.436, 0.328, 10.802], [6.072, 6.26, 0.173], [3.661, 10.364, 3.513], [4.769, 9.957, 6.881], [8.289, 6.743, 10.416], [0.111, 9.41, 2.208], [7.378, 11.211, 4.349], [4.385, 0.182, 1.265], [9.157, 1.705, 5.42], [11.42, 10.927, 0.111], [5.325, 4.225, 4.702], [1.655, 3.644, 10.018], [8.698, 4.51, 9.105], [3.991, 3.332, 8.802], [6.323, 5.572, 9.106], [8.59, 9.493, 5.941], [1.294, 10.706, 4.323], [2.414, 10.945, 8.358], [6.148, 1.852, 5.205], [9.216, 10.761, 10.302], [3.026, 3.009, 5.368], [8.919, 9.307, 3.278], [3.681, 7.636, 7.781], [6.563, 2.916, 8.832], [10.256, 5.198, 11.288], [4.922, 1.04, 7.84], [1.743, 2.698, 7.572], [7.165, 4.398, 6.822], [6.785, 6.329, 5.167], [1.933, 0.289, 2.054], [8.028, 1.886, 2.832], [3.971, 1.527, 3.417], [0.554, 2.066, 0.315], [8.239, 10.966, 1.443], [8.16, 6.374, 2.428], [11.357, 6.707, 2.13], [10.572, 11.198, 6.45], [10.945, 8.99, 5.015], [10.459, 6.465, 8.981], [3.068, 6.861, 10.166], [2.414, 5.279, 8.118], [7.979, 4.171, 4.293], [1.156, 4.54, 0.933], [6.603, 8.785, 4.315], [4.394, 10.242, 9.671], [6.485, 10.536, 10.95], [5.619, 2.64, 1.409], [9.639, 8.947, 0.652], [2.076, 8.163, 3.613], [4.563, 7.651, 5.353], [7.876, 4.051, 1.232], [5.021, 1.485, 10.401], [5.431, 6.879, 2.922], [10.448, 0.148, 3.862], [2.831, 0.611, 6.079], [10.479, 8.737, 7.591], [7.123, 8.591, 1.363], [2.151, 7.543, 0.961], [6.153, 8.152, 9.802], [2.159, 9.299, 10.576], [10.27, 4.332, 2.535], [7.812, 1.579, 11.383]], "Si": [[10.172, 9.614, 6.303], [10.369, 9.86, 11.054], [2.571, 6.807, 8.612], [5.124, 2.194, 8.958], [11.18, 7.892, 8.759], [10.582, 0.88, 5.346], [5.443, 9.392, 10.574], [6.676, 6.681, 10.244], [7.88, 9.711, 4.511], [3.48, 0.19, 2.632], [2.447, 9.592, 4.32], [6.788, 4.723, 5.28], [1.952, 1.996, 6.113], [2.988, 8.066, 11.255], [8.494, 9.383, 1.707], [2.822, 10.592, 9.877], [5.833, 7.39, 4.421], [9.445, 5.69, 9.973], [3.955, 8.578, 6.514], [1.623, 3.271, 0.046], [7.205, 4.351, 8.446], [2.439, 3.735, 8.609]]}}, "run_times": ["melt and quench on the learned potential PET-MAD-S 1.6, 6 runs (99 to 102 atoms): 3,824 to 5,424 s each on 4 vCPUs (Intel Xeon).", "r²SCAN+rVV10 relaxation in VASP, 6 runs (99 to 102 atoms): 489 to 1,653 s each on 16 vCPUs (AMD EPYC, Intel Xeon).", "r²SCAN response to a field in VASP, 4 runs (99 to 102 atoms): 1,089 to 2,707 s each on 16 vCPUs (AMD EPYC, Intel Xeon).", "r²SCAN+rVV10 force constants in VASP, 4 runs (99 to 102 atoms): 758 to 1,181 s each on 16 vCPUs (AMD EPYC, Intel Xeon).", "r²SCAN+rVV10 elastic constants in VASP, 6 runs (99 to 102 atoms): 1,521 to 2,705 s each on 16 vCPUs (AMD EPYC, Intel Xeon).", "HSE06 levels in VASP, 4 runs (99 to 102 atoms): 212 to 303 s each on 16 vCPUs (AMD EPYC, Intel Xeon).", "r²SCAN optical spectrum in VASP, 4 runs (99 to 102 atoms): 696 to 1,074 s each on 16 vCPUs (AMD EPYC, Intel Xeon).", "r²SCAN response to a field in VASP (again, by damped steps, as the Born charges had missed their sum rule), 2 runs (99 to 102 atoms): 1,518 to 3,110 s each on 16 vCPUs (AMD EPYC, Intel Xeon)."]}